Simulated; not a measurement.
{"formula": "Y6Se3S2", "space_group": "R-3m", "property": "plasma frequency and Fermi velocity", "method": {"name": "r²SCAN+rVV10", "program": "The DFT code and BoltzTraP2 26.3.1", "known_error": "In our tests on 28 metals, its plasma frequencies missed the measured ones by 13% in the median and were mostly too high, most of all in the magnets Fe and FeSn, at 1.7 and 2.6 times the measured."}, "notes": ["BoltzTraP2 interpolated the bands from 1943 irreducible k-points. The sums over the Fermi surface are at 300 K, without spin–orbit coupling. The plasma frequency is Drude's, unscreened. All electrons are taken to have one mean free path λ, which isn't calculated. Correlations that make electrons heavier are left out."], "caution": "The crystal's structure or ground state is in some doubt; see the notes after the results.", "structure": {"cell": {"a": 3.945, "c": 58.487}, "sites": [["Y", "6c", 0, 0, 0.0896], ["Y", "6c", 0, 0, 0.1915], ["Y", "6c", 0, 0, 0.3617], ["Se", "3a", 0, 0, 0], ["Se", "6c", 0, 0, 0.2745], ["S", "6c", 0, 0, 0.4484]], "relaxed_in": "r²SCAN+rVV10", "starting_structure": "a calculated one from the Alexandria database"}, "values": {"plasma_frequency_eV": 2.47, "rms_fermi_velocity_1e5_m_per_s": 3.56, "resistivity_times_mean_free_path_1e-16_ohm_m2": 32.2, "lowest_plasma_frequency_eV": 1.74, "highest_plasma_frequency_eV": 2.77, "resistivity_times_mean_free_path_along_best_axis_1e-16_ohm_m2": 26.6, "resistivity_times_mean_free_path_along_worst_axis_1e-16_ohm_m2": 55.4}, "ground_state": {"method": "r²SCAN+rVV10", "program": "dft", "energy_above_hull_meV_per_atom": 14, "magnetic_order": "none"}, "notes_on_the_results": {"notes": ["The plasma frequency is 2.77 eV in the ab plane and 1.74 along c, with a root mean square of 2.47. On their own k-mesh, these sums have 0.44 states per eV and atom at the Fermi level.", "The resistivity times λ is 26.6 × 10⁻¹⁶ Ω m² in the ab plane and 55.4 along c, with a harmonic mean of 32.2.", "The remaining notes are on the crystal's structure and ground state.", "Another structure of this formula, one built by analogy with a form of Y₆C₃S₂, in space group C2/m, lies 7 meV per atom below the crystal."]}, "run_times": {"this_property": ["r²SCAN+rVV10 single point with band energies, 9 runs (11 atoms, 200 k-points): from 8 s (bands at 40 k-points) to 59 s (bands at 1,943 k-points) on 16 vCPUs (AMD EPYC), summing to 3.4 min.", "BoltzTraP2, band interpolation and Boltzmann transport, 5 runs (11 atoms, 7 bands): from 3 s (40 irreducible k-points) to 31 s (1,943 irreducible k-points) on 4 vCPUs, summing to 47 s.", "Together these used 58 vCPU-minutes."]}}